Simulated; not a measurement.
{"formula": "HfAuIn", "space_group": "I4/mmm", "property": "electric field gradients and quadrupole couplings", "method": {"name": "r²SCAN", "program": "dft", "known_error": "These runs use's own PAW data, which differ from the ground state's."}, "notes": ["The gradients are for atoms at rest. Vzz is the tensor's principal value of largest size. A coupling is the size of eQVzz/h, for the isotope's tabulated quadrupole moment Q (Stone, IAEA, INDC(NDS)-0833, 2021).", "Spin–orbit coupling is left out, which can move the gradients at and beside Hf, Au and In. In our tests it moved some heavy elements' by next to nothing, and Bi's in Bi₂Se₃ by over half."], "caution": "Some of these results are doubtful; see the notes after them.", "values": {"sites": {"Hf": {"Vzz_1e21_V_per_m2": 17.2, "asymmetry": 0.0, "isotope": "177Hf", "quadrupole_coupling_size_MHz": 1399, "highest_NQR_line_MHz": 300}, "Au": {"Vzz_1e21_V_per_m2": -15.4, "asymmetry": 0.0, "Vzz_axis": "along c", "isotope": "197Au", "quadrupole_coupling_size_MHz": 204, "highest_NQR_line_MHz": 102}, "In": {"Vzz_1e21_V_per_m2": -15.7, "asymmetry": 0.0, "isotope": "115In", "quadrupole_coupling_size_MHz": 293, "highest_NQR_line_MHz": 48.9}}}, "structure": {"cell": {"a": 3.399, "c": 22.591}, "sites": [["Hf", "4e", 0, 0, 0.2079], ["Au", "4e", 0, 0, 0.3618], ["In", "4e", 0, 0, 0.0621]], "relaxed_in": "r²SCAN", "starting_structure": "a calculated one from the Alexandria database"}, "ground_state": {"method": "r²SCAN", "program": "dft", "energy_above_hull_meV_per_atom": 105, "magnetic_order": "none"}, "notes_on_the_results": {"notes": ["By Löwdin's projections in the DFT code, Au's d orbitals hold 9.55 electrons, and dxy + dx²−y² − (dxz + dyz)/2 − dz² is 0.00, with z along the axis of Vzz. These counts move charge from anions to cations, so they compare only between sites with like neighbours, and to about 0.03 electron. A positive imbalance makes Vzz more positive, but uneven p orbitals, which aren't counted, often outweigh it.", "The gradient at Au is less sure than the known error says. Those of linear gold(I) were 11 to 38% too small, and those of square-planar gold(III) up to 1.9 mm/s off, most of all where the measured one is near zero.", "At Hf and In, a coarser mesh of k-points may change the gradient by up to a quarter, or by 0.04 × 10²¹ V/m² where it is small.", "The remaining notes are on the crystal's structure and ground state.", "The crystal lies 105 meV per atom above another structure of this formula, one built by analogy with a form of ZrAuIn, in space group F-43m."]}, "run_times": {"this_property": ["r²SCAN single point with electric field gradients (6 atoms, 3,125 k-points): 79 s on 4 vCPUs (Intel Xeon).", "r²SCAN single point with electric field gradients on a coarser k-mesh as a check (6 atoms, 1,600 k-points): 45 s on 4 vCPUs (Intel Xeon).", "r²SCAN single point (6 atoms, 675 k-points): 11 s on 4 vCPUs (AMD EPYC).", "Together these used 9.0 vCPU-minutes."]}}